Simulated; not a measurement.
{"series": "dissociative adsorption, as the crystal changes (reaction: PH₂C(CH₃)₃(g) → PHC(CH₃)₃* + H*; face: (001)-2×1; cover of the other sites: none; site: neighbouring atoms of two dimers in one row)", "what_changes": "the crystal", "about": "These values are gathered from the members' own records, and the series may have further members that aren't given here. A pair of members is compared in the methods that have both. The methods disagree on it if two put it in opposite orders, each by more than any stated margin, and it's otherwise too close to tell if one is within that margin. Signs are counted likewise. A percentage is null where the mean size is within the margin. Agreement between methods doesn't show that they're right.", "quantities": [{"quantity": "the barrier from the lowest earlier minimum on the surface to the saddle, in eV", "methods_and_checks": ["Plane-wave PAW DFT on slabs in the DFT code, with no zero-point terms. A learned potential proposed the structures, r²SCAN+rVV10 converged them, and any other method is a single point on those. This sort of step missed our check against measurements. Against 3 measured activation energies of hydrides' and HCl's sticking on Si(001) and Ge(001), with zero-point terms added and the lowest of our mechanisms for each, r²SCAN+rVV10 was off by 0.33 eV on average (98% of their mean size), and too low in each. On the same structures the error was 0.26 eV (77%) in HSE06-D3(BJ), 0.21 eV (62%) in rev-vdW-DF2, 0.19 eV (57%) in RPBE. An apparent activation energy of sticking is only a rough measure of the saddle's energy from the gas. RPBE has no dispersion term, so can put a state that dispersion binds, as it does a large adsorbed molecule, far too high. The methods' agreement is therefore also counted without it."], "members": [{"member": "Ge, at neighbouring atoms of two dimers in one row (bare Ge and bare Ge)", "r²SCAN+rVV10": 0.83, "HSE06-D3(BJ)": 0.95, "rev-vdW-DF2": 0.82, "RPBE": 0.87}, {"member": "Si, at neighbouring atoms of two dimers in one row (bare Si and bare Si)", "note": "Its own record lists a doubt.", "r²SCAN+rVV10": 0.67, "HSE06-D3(BJ)": 0.8, "rev-vdW-DF2": 0.62, "RPBE": 0.38}], "agreement": {"margin": 0.03, "all methods but RPBE": {"on_each_member's_sign": {"agree": 2, "disagree": 0}, "on_each_pair's_order": {"agree": 1, "disagree": 0}}, "all methods": {"on_each_member's_sign": {"agree": 2, "disagree": 0}, "on_each_pair's_order": {"agree": 1, "disagree": 0}}, "HSE06-D3(BJ) against r²SCAN+rVV10": {"on_each_member's_sign": {"agree": 2, "disagree": 0}, "on_each_pair's_order": {"agree": 1, "disagree": 0}, "mean_difference": 0.125, "mean_absolute_difference_as_percent_of_the_mean_size": 16.7, "mean_absolute_difference_in_changes_between_members_as_percent_of_their_mean_size": 6.3}, "rev-vdW-DF2 against r²SCAN+rVV10": {"on_each_member's_sign": {"agree": 2, "disagree": 0}, "on_each_pair's_order": {"agree": 1, "disagree": 0}, "mean_difference": -0.03, "mean_absolute_difference_as_percent_of_the_mean_size": 4.0, "mean_absolute_difference_in_changes_between_members_as_percent_of_their_mean_size": 25.0}, "RPBE against r²SCAN+rVV10": {"on_each_member's_sign": {"agree": 2, "disagree": 0}, "on_each_pair's_order": {"agree": 1, "disagree": 0}, "mean_difference": -0.125, "mean_absolute_difference_as_percent_of_the_mean_size": 22.0, "mean_absolute_difference_in_changes_between_members_as_percent_of_their_mean_size": 206.3}}}, {"quantity": "the largest rise on the whole way from the reactants to the products, any desorption included, in eV", "methods_and_checks": ["Plane-wave PAW DFT on slabs in the DFT code, with no zero-point terms. A learned potential proposed the structures, r²SCAN+rVV10 converged them, and any other method is a single point on those. This sort of step missed our check against measurements. Against 3 measured activation energies of hydrides' and HCl's sticking on Si(001) and Ge(001), with zero-point terms added and the lowest of our mechanisms for each, r²SCAN+rVV10 was off by 0.33 eV on average (98% of their mean size), and too low in each. On the same structures the error was 0.26 eV (77%) in HSE06-D3(BJ), 0.21 eV (62%) in rev-vdW-DF2, 0.19 eV (57%) in RPBE. An apparent activation energy of sticking is only a rough measure of the saddle's energy from the gas. RPBE has no dispersion term, so can put a state that dispersion binds, as it does a large adsorbed molecule, far too high. The methods' agreement is therefore also counted without it."], "members": [{"member": "Ge, at neighbouring atoms of two dimers in one row (bare Ge and bare Ge)", "r²SCAN+rVV10": 0.83, "HSE06-D3(BJ)": 0.95, "rev-vdW-DF2": 0.82, "RPBE": 0.87}, {"member": "Si, at neighbouring atoms of two dimers in one row (bare Si and bare Si)", "note": "Its own record lists a doubt.", "r²SCAN+rVV10": 0.67, "HSE06-D3(BJ)": 0.8, "rev-vdW-DF2": 0.62, "RPBE": 0.38}], "agreement": {"margin": 0.03, "all methods but RPBE": {"on_each_member's_sign": {"agree": 2, "disagree": 0}, "on_each_pair's_order": {"agree": 1, "disagree": 0}}, "all methods": {"on_each_member's_sign": {"agree": 2, "disagree": 0}, "on_each_pair's_order": {"agree": 1, "disagree": 0}}, "HSE06-D3(BJ) against r²SCAN+rVV10": {"on_each_member's_sign": {"agree": 2, "disagree": 0}, "on_each_pair's_order": {"agree": 1, "disagree": 0}, "mean_difference": 0.125, "mean_absolute_difference_as_percent_of_the_mean_size": 16.7, "mean_absolute_difference_in_changes_between_members_as_percent_of_their_mean_size": 6.3}, "rev-vdW-DF2 against r²SCAN+rVV10": {"on_each_member's_sign": {"agree": 2, "disagree": 0}, "on_each_pair's_order": {"agree": 1, "disagree": 0}, "mean_difference": -0.03, "mean_absolute_difference_as_percent_of_the_mean_size": 4.0, "mean_absolute_difference_in_changes_between_members_as_percent_of_their_mean_size": 25.0}, "RPBE against r²SCAN+rVV10": {"on_each_member's_sign": {"agree": 2, "disagree": 0}, "on_each_pair's_order": {"agree": 1, "disagree": 0}, "mean_difference": -0.125, "mean_absolute_difference_as_percent_of_the_mean_size": 22.0, "mean_absolute_difference_in_changes_between_members_as_percent_of_their_mean_size": 206.3}}}, {"quantity": "the saddle's energy from the gas, in eV", "methods_and_checks": ["Plane-wave PAW DFT on slabs in the DFT code, with no zero-point terms. A learned potential proposed the structures, r²SCAN+rVV10 converged them, and any other method is a single point on those. This sort of step missed our check against measurements. Against 3 measured activation energies of hydrides' and HCl's sticking on Si(001) and Ge(001), with zero-point terms added and the lowest of our mechanisms for each, r²SCAN+rVV10 was off by 0.33 eV on average (98% of their mean size), and too low in each. On the same structures the error was 0.26 eV (77%) in HSE06-D3(BJ), 0.21 eV (62%) in rev-vdW-DF2, 0.19 eV (57%) in RPBE. An apparent activation energy of sticking is only a rough measure of the saddle's energy from the gas. RPBE has no dispersion term, so can put a state that dispersion binds, as it does a large adsorbed molecule, far too high. The methods' agreement is therefore also counted without it."], "members": [{"member": "Ge, at neighbouring atoms of two dimers in one row (bare Ge and bare Ge)", "r²SCAN+rVV10": -0.73, "HSE06-D3(BJ)": -0.73, "rev-vdW-DF2": -0.42, "RPBE": 0.48}, {"member": "Si, at neighbouring atoms of two dimers in one row (bare Si and bare Si)", "note": "Its own record lists a doubt.", "r²SCAN+rVV10": -1.28, "HSE06-D3(BJ)": -1.34, "rev-vdW-DF2": -1.12, "RPBE": -0.39}], "agreement": {"margin": 0.03, "all methods but RPBE": {"on_each_member's_sign": {"agree": 2, "disagree": 0}, "on_each_pair's_order": {"agree": 1, "disagree": 0}}, "all methods": {"on_each_member's_sign": {"agree": 1, "disagree": 1}, "on_each_pair's_order": {"agree": 1, "disagree": 0}}, "HSE06-D3(BJ) against r²SCAN+rVV10": {"on_each_member's_sign": {"agree": 2, "disagree": 0}, "on_each_pair's_order": {"agree": 1, "disagree": 0}, "mean_difference": -0.03, "mean_absolute_difference_as_percent_of_the_mean_size": 3.0, "mean_absolute_difference_in_changes_between_members_as_percent_of_their_mean_size": 10.9}, "rev-vdW-DF2 against r²SCAN+rVV10": {"on_each_member's_sign": {"agree": 2, "disagree": 0}, "on_each_pair's_order": {"agree": 1, "disagree": 0}, "mean_difference": 0.235, "mean_absolute_difference_as_percent_of_the_mean_size": 23.4, "mean_absolute_difference_in_changes_between_members_as_percent_of_their_mean_size": 27.3}, "RPBE against r²SCAN+rVV10": {"on_each_member's_sign": {"agree": 1, "disagree": 1}, "on_each_pair's_order": {"agree": 1, "disagree": 0}, "mean_difference": 1.05, "mean_absolute_difference_as_percent_of_the_mean_size": 104.5, "mean_absolute_difference_in_changes_between_members_as_percent_of_their_mean_size": 58.2}}}, {"quantity": "the adsorption energy, in eV", "methods_and_checks": ["Plane-wave PAW DFT on slabs in the DFT code, with no zero-point terms. A learned potential proposed the structures, r²SCAN+rVV10 converged them, and any other method is a single point on those. This sort of step missed our check against measurements. Against 3 measured activation energies of hydrides' and HCl's sticking on Si(001) and Ge(001), with zero-point terms added and the lowest of our mechanisms for each, r²SCAN+rVV10 was off by 0.33 eV on average (98% of their mean size), and too low in each. On the same structures the error was 0.26 eV (77%) in HSE06-D3(BJ), 0.21 eV (62%) in rev-vdW-DF2, 0.19 eV (57%) in RPBE. An apparent activation energy of sticking is only a rough measure of the saddle's energy from the gas. RPBE has no dispersion term, so can put a state that dispersion binds, as it does a large adsorbed molecule, far too high. The methods' agreement is therefore also counted without it."], "members": [{"member": "Ge, at neighbouring atoms of two dimers in one row (bare Ge and bare Ge)", "r²SCAN+rVV10": -1.55, "HSE06-D3(BJ)": -1.69, "rev-vdW-DF2": -1.24, "RPBE": -0.39}, {"member": "Si, at neighbouring atoms of two dimers in one row (bare Si and bare Si)", "note": "Its own record lists a doubt.", "r²SCAN+rVV10": -1.95, "HSE06-D3(BJ)": -2.14, "rev-vdW-DF2": -1.74, "RPBE": -0.78}], "agreement": {"margin": 0.03, "all methods but RPBE": {"on_each_member's_sign": {"agree": 2, "disagree": 0}, "on_each_pair's_order": {"agree": 1, "disagree": 0}}, "all methods": {"on_each_member's_sign": {"agree": 2, "disagree": 0}, "on_each_pair's_order": {"agree": 1, "disagree": 0}}, "HSE06-D3(BJ) against r²SCAN+rVV10": {"on_each_member's_sign": {"agree": 2, "disagree": 0}, "on_each_pair's_order": {"agree": 1, "disagree": 0}, "mean_difference": -0.165, "mean_absolute_difference_as_percent_of_the_mean_size": 9.4, "mean_absolute_difference_in_changes_between_members_as_percent_of_their_mean_size": 12.5}, "rev-vdW-DF2 against r²SCAN+rVV10": {"on_each_member's_sign": {"agree": 2, "disagree": 0}, "on_each_pair's_order": {"agree": 1, "disagree": 0}, "mean_difference": 0.26, "mean_absolute_difference_as_percent_of_the_mean_size": 14.9, "mean_absolute_difference_in_changes_between_members_as_percent_of_their_mean_size": 25.0}, "RPBE against r²SCAN+rVV10": {"on_each_member's_sign": {"agree": 2, "disagree": 0}, "on_each_pair's_order": {"agree": 1, "disagree": 0}, "mean_difference": 1.17, "mean_absolute_difference_as_percent_of_the_mean_size": 66.6, "mean_absolute_difference_in_changes_between_members_as_percent_of_their_mean_size": 2.5}}}, {"quantity": "the reaction energy, in eV", "methods_and_checks": ["Plane-wave PAW DFT on slabs in the DFT code, with no zero-point terms. A learned potential proposed the structures, r²SCAN+rVV10 converged them, and any other method is a single point on those. This sort of step missed our check against measurements. Against 3 measured activation energies of hydrides' and HCl's sticking on Si(001) and Ge(001), with zero-point terms added and the lowest of our mechanisms for each, r²SCAN+rVV10 was off by 0.33 eV on average (98% of their mean size), and too low in each. On the same structures the error was 0.26 eV (77%) in HSE06-D3(BJ), 0.21 eV (62%) in rev-vdW-DF2, 0.19 eV (57%) in RPBE. An apparent activation energy of sticking is only a rough measure of the saddle's energy from the gas. RPBE has no dispersion term, so can put a state that dispersion binds, as it does a large adsorbed molecule, far too high. The methods' agreement is therefore also counted without it."], "members": [{"member": "Ge, at neighbouring atoms of two dimers in one row (bare Ge and bare Ge)", "r²SCAN+rVV10": -1.54, "HSE06-D3(BJ)": -1.6, "rev-vdW-DF2": -1.18, "RPBE": -0.42}, {"member": "Si, at neighbouring atoms of two dimers in one row (bare Si and bare Si)", "note": "Its own record lists a doubt.", "r²SCAN+rVV10": -2.51, "HSE06-D3(BJ)": -2.55, "rev-vdW-DF2": -2.09, "RPBE": -1.16}], "agreement": {"margin": 0.03, "all methods but RPBE": {"on_each_member's_sign": {"agree": 2, "disagree": 0}, "on_each_pair's_order": {"agree": 1, "disagree": 0}}, "all methods": {"on_each_member's_sign": {"agree": 2, "disagree": 0}, "on_each_pair's_order": {"agree": 1, "disagree": 0}}, "HSE06-D3(BJ) against r²SCAN+rVV10": {"on_each_member's_sign": {"agree": 2, "disagree": 0}, "on_each_pair's_order": {"agree": 1, "disagree": 0}, "mean_difference": -0.05, "mean_absolute_difference_as_percent_of_the_mean_size": 2.5, "mean_absolute_difference_in_changes_between_members_as_percent_of_their_mean_size": 2.1}, "rev-vdW-DF2 against r²SCAN+rVV10": {"on_each_member's_sign": {"agree": 2, "disagree": 0}, "on_each_pair's_order": {"agree": 1, "disagree": 0}, "mean_difference": 0.39, "mean_absolute_difference_as_percent_of_the_mean_size": 19.3, "mean_absolute_difference_in_changes_between_members_as_percent_of_their_mean_size": 6.2}, "RPBE against r²SCAN+rVV10": {"on_each_member's_sign": {"agree": 2, "disagree": 0}, "on_each_pair's_order": {"agree": 1, "disagree": 0}, "mean_difference": 1.23, "mean_absolute_difference_as_percent_of_the_mean_size": 61.0, "mean_absolute_difference_in_changes_between_members_as_percent_of_their_mean_size": 23.7}}}]}